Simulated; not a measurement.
{"material": "amorphous SiO₂/largely crystalline HfO₂ with an oxide layer of 75% Zr and 25% Al", "family": "dipole layers between amorphous silica and largely crystalline hafnia", "design": {"dopant": "Zr", "codopant": "Al", "share": 25}, "added_cations_1e14_per_cm2": {"Al": 1.81, "Zr": 5.44}, "method": "Learned potentials made this structure. NEP89 quenched the two films, and PET-MAD relaxed them, and then, with every mass set to 25 u, melted the middle of the stack at 5000 K, held it at 3200 K for 4.5 ps, cooled it to 1400 K in 9 ps and then to 100 K, and relaxed it. r²SCAN at 500 eV (PAW, Γ point, dipole correction) then relaxed it for up to 12 steps, towards 0.12 eV/Å. Atoms tagged 0 stayed where the potentials put them, and those tagged 2 moved as one body. The undoped stacks' and crystalline oxides' values were calculated beforehand in the DFT code, with the same PAW files. A threshold shift is the vacuum step of a blank, which is the same stack with a layer of HfO₂, less this stack's.", "check_against_measurements": "This method missed its check: for six elements, differences between mean shifts were 0.32 V off, where 0.25 was allowed and predicting no change gives 0.44. That supports a large change's direction, and not its size. The other quantities are unchecked. Measured with Al alone, in other stacks: +40 mV for each 10¹⁴/cm² (Suarez-Segovia et al., IEEE Electron Device Letters), and +0.12 V for 0.56 nm of its oxide (Zheng et al., IEEE Transactions on Electron Devices, 2022). No measured shift was compared for Zr.", "limits": "There is no silicon channel, gate metal or fixed charge, and the layer was put at the interface by hand. The potentials have no explicit long-range electrostatics. PET-MAD's energies favour large dipoles more than r²SCAN's do, so it probably exaggerates differences between layers. The slab's free faces can set its gap. The melt's height is fixed by an assumed volume for each oxide, which the added thickness mostly repeats.", "note": "This is one small glass. Its step scatters from glass to glass by 0.6 to 1.2 V, depending on the layer, so only the mean of many is a prediction. A state's shares are as the DFT code divides it among the atoms, and another division would give other shares.", "zero_of_the_shifts": "The blank only adds HfO₂ to HfO₂, which should shift nothing, yet its vacuum step lies 0.26 ± 0.05 V from that of the stack with no layer, for an unknown cause. So the zero of these shifts is unsure by about that much, and those from the blank were mostly more negative than the measured ones. This layer's mean shift is negative from the blank and positive from the stack with no layer, so the calculation doesn't show which way it moves a threshold.", "threshold_shift_of_all_cells_V": {"mean": -0.049, "standard_error": 0.066, "cells": 128, "mean_from_the_stack_with_no_layer": 0.216}, "r2SCAN": {"vacuum_step_hafnia_less_silica_eV": -2.007, "slab_gap_eV": 4.365, "highest_filled_state_shares": {"Si": 0.0, "O": 0.95, "Hf": 0.05, "Al": 0.0, "Zr": 0.0}, "lowest_empty_state_shares": {"Si": 0.01, "O": 0.3, "Hf": 0.05, "Al": 0.0, "Zr": 0.63}, "threshold_shift_V": 0.401, "largest_force_left_eV_per_angstrom": 0.084, "dopants": {"Al": {"effective_coordination_number": 3.89, "oxygen_bond_angstrom": 1.779, "share_of_its_oxygens_on_Si": 0.57, "share_of_its_oxygens_on_Hf": 0.43}, "Zr": {"effective_coordination_number": 4.85, "oxygen_bond_angstrom": 2.05, "share_of_its_oxygens_on_Si": 0.46, "share_of_its_oxygens_on_Hf": 0.54}}, "Si_O_Si_bridges": 40, "oxygens_on_one_Si": 16, "O_O_bonds": 0}, "structure_from_the_learned_potentials": {"cell_angstrom": [10.5, 10.5, 29.0], "elements": "Si Si O O Si O O Si O Si Si Si O O O O Si Si O O O O Si O O O O O Si O Si O O O O O Si O Si O Si O O O O O O O O O Si O Si Si Si Si O Si O O O O O Si Si O O O O O O Si O Hf O Hf O O O O O O O O O Hf O Hf Hf O O O O O O Hf Hf O Hf Hf O O O O O O Hf Hf O Hf Hf Hf O O Hf O Hf O O Hf O Hf O O Hf Hf O Hf O O O O O O Hf O O O O Hf O Hf O O O O Al O O Zr Zr O O Al Zr O O O Zr O Zr O O Zr O O O", "tags": "01100001000110100010110101011010010101101011100000010111000111101101010122212111112121121221121211112112222111212221222222221211222111221122111111111111111111111111111", "positions_angstrom": [[4.136, 7.156, 6.401], [8.624, 10.424, 12.977], [7.718, 0.879, 12.084], [8.192, 3.64, 8.719], [0.783, 10.255, 6.053], [3.46, 0.611, 9.085], [5.888, 6.121, 8.619], [3.731, 5.235, 12.655], [10.328, 5.417, 7.998], [1.398, 2.364, 6.546], [1.23, 7.497, 5.972], [0.848, 7.006, 15.027], [10.077, 9.977, 12.355], [1.045, 3.868, 6.122], [2.798, 2.711, 10.351], [9.166, 0.664, 8.918], [3.33, 0.616, 7.477], [4.938, 7.411, 9.016], [9.838, 5.628, 17.73], [4.761, 0.127, 6.938], [9.282, 3.188, 15.67], [7.875, 9.098, 13.487], [5.347, 4.935, 7.597], [3.183, 0.368, 11.753], [4.253, 4.158, 8.506], [10.457, 5.7, 14.863], [7.31, 9.97, 7.154], [1.455, 6.505, 9.841], [0.359, 8.552, 12.376], [4.71, 5.647, 6.282], [8.795, 3.834, 10.208], [0.608, 2.029, 7.927], [0.932, 1.259, 5.417], [1.073, 0.732, 10.178], [3.703, 7.352, 7.96], [4.334, 4.58, 11.284], [5.804, 9.42, 7.222], [5.382, 2.445, 10.401], [8.907, 6.882, 10.739], [8.168, 1.87, 6.772], [10.46, 1.554, 9.343], [9.794, 10.191, 6.649], [5.17, 9.122, 12.444], [4.998, 1.114, 13.372], [2.543, 6.235, 12.212], [0.265, 6.257, 5.528], [1.03, 7.616, 7.601], [5.348, 8.243, 6.154], [2.071, 10.156, 7.071], [5.714, 8.797, 8.726], [7.937, 3.423, 7.146], [10.037, 2.8, 10.278], [8.584, 0.428, 7.396], [2.641, 1.075, 10.402], [4.198, 3.497, 10.045], [2.47, 7.189, 10.898], [6.418, 3.913, 6.969], [10.377, 4.962, 6.435], [2.784, 7.264, 5.544], [4.036, 7.393, 10.403], [1.693, 8.528, 11.443], [9.286, 5.34, 10.495], [0.551, 2.413, 13.836], [0.256, 6.779, 8.766], [9.976, 1.943, 14.931], [9.831, 7.39, 11.96], [2.973, 2.084, 6.848], [9.495, 7.585, 9.38], [0.846, 8.879, 5.202], [7.734, 3.586, 11.377], [8.918, 4.305, 6.191], [4.13, 10.244, 12.948], [3.601, 0.434, 23.734], [10.221, 7.432, 22.271], [6.087, 2.182, 21.971], [8.812, 5.45, 19.486], [6.085, 5.682, 21.978], [7.426, 6.476, 14.096], [7.81, 9.812, 16.559], [10.096, 0.422, 20.244], [4.473, 5.682, 18.104], [0.274, 0.895, 16.008], [0.836, 9.18, 21.978], [0.748, 8.201, 13.923], [0.834, 5.683, 21.984], [6.019, 7.197, 18.042], [7.811, 0.57, 19.076], [2.308, 2.183, 23.363], [6.4, 0.432, 17.526], [8.85, 3.931, 23.739], [8.811, 2.188, 21.775], [1.927, 5.765, 18.283], [5.187, 7.374, 16.04], [3.564, 2.189, 21.779], [10.162, 9.342, 18.105], [10.221, 3.932, 22.268], [3.858, 2.12, 19.645], [6.665, 1.982, 16.32], [0.772, 7.486, 18.306], [9.199, 2.154, 19.582], [6.086, 9.181, 21.976], [4.745, 4.032, 16.192], [9.991, 3.99, 20.223], [3.562, 9.18, 21.782], [3.599, 3.932, 23.737], [8.808, 5.681, 21.782], [2.307, 5.681, 23.368], [3.518, 9.262, 19.436], [4.72, 7.461, 19.981], [8.838, 9.366, 19.648], [2.307, 9.18, 23.366], [3.892, 8.891, 16.061], [8.85, 0.435, 23.729], [8.848, 7.432, 23.741], [7.556, 9.18, 23.364], [7.53, 8.192, 18.772], [10.224, 0.432, 22.262], [6.409, 3.931, 23.789], [3.558, 5.681, 21.781], [7.558, 2.183, 23.359], [3.598, 7.431, 23.736], [4.974, 0.433, 22.264], [6.411, 0.434, 23.789], [1.158, 3.93, 23.795], [1.715, 1.845, 17.345], [7.556, 5.681, 23.366], [7.891, 3.541, 18.811], [6.056, 4.089, 18.203], [1.161, 0.433, 23.789], [1.158, 7.434, 23.798], [6.408, 7.432, 23.791], [2.161, 7.699, 19.872], [5.05, 9.142, 18.032], [4.86, 0.185, 16.122], [4.97, 3.932, 22.264], [8.81, 9.178, 21.781], [2.882, 3.256, 18.193], [9.919, 7.343, 19.928], [0.836, 2.184, 21.976], [4.971, 7.43, 22.265], [4.675, 0.315, 20.203], [3.35, 5.961, 19.762], [4.626, 4.045, 20.097], [0.06, 2.304, 18.213], [6.829, 5.484, 16.843], [1.352, 3.88, 16.105], [1.966, 3.12, 14.5], [3.37, 9.573, 14.228], [2.911, 2.002, 15.515], [5.012, 2.095, 15.221], [6.174, 5.308, 14.92], [2.51, 8.683, 17.568], [6.816, 5.715, 19.326], [10.136, 4.629, 16.225], [6.406, 2.372, 12.109], [0.161, 7.839, 16.279], [3.12, 4.155, 13.718], [8.987, 0.736, 14.391], [9.64, 9.65, 16.153], [7.369, 7.226, 11.06], [3.004, 5.011, 16.709], [4.936, 6.101, 13.361], [2.375, 6.648, 15.54], [6.557, 7.727, 12.794], [5.437, 2.112, 18.47], [2.604, 0.664, 18.745], [6.124, 3.454, 13.907]]}, "structure_after_r2SCAN": {"cell_angstrom": [10.5, 10.5, 29.0], "elements": "Si Si O O Si O O Si O Si Si Si O O O O Si Si O O O O Si O O O O O Si O Si O O O O O Si O Si O Si O O O O O O O O O Si O Si Si Si Si O Si O O O O O Si Si O O O O O O Si O Hf O Hf O O O O O O O O O Hf O Hf Hf O O O O O O Hf Hf O Hf Hf O O O O O O Hf Hf O Hf Hf Hf O O Hf O Hf O O Hf O Hf O O Hf Hf O Hf O O O O O O Hf O O O O Hf O Hf O O O O Al O O Zr Zr O O Al Zr O O O Zr O Zr O O Zr O O O", "tags": "01100001000110100010110101011010010101101011100000010111000111101101010122212111112121121221121211112112222111212221222222221211222111221122111111111111111111111111111", "positions_angstrom": [[4.136, 7.156, 6.401], [8.673, 10.514, 12.873], [7.759, 0.936, 11.958], [8.192, 3.64, 8.719], [0.783, 10.255, 6.053], [3.46, 0.611, 9.085], [5.888, 6.121, 8.619], [3.806, 5.326, 12.592], [10.328, 5.417, 7.998], [1.398, 2.364, 6.546], [1.23, 7.497, 5.972], [0.956, 7.124, 14.908], [10.104, 10.047, 12.233], [1.045, 3.868, 6.122], [2.8, 2.744, 10.341], [9.166, 0.664, 8.918], [3.33, 0.616, 7.477], [4.938, 7.411, 9.016], [9.962, 5.771, 17.582], [4.761, 0.127, 6.938], [9.366, 3.328, 15.509], [7.929, 9.206, 13.435], [5.347, 4.935, 7.597], [3.17, 0.432, 11.734], [4.253, 4.158, 8.506], [10.536, 5.844, 14.733], [7.31, 9.97, 7.154], [1.461, 6.482, 9.832], [0.384, 8.627, 12.276], [4.71, 5.647, 6.282], [8.829, 3.883, 10.181], [0.608, 2.029, 7.927], [0.932, 1.259, 5.417], [1.07, 0.755, 10.168], [3.703, 7.352, 7.96], [4.372, 4.621, 11.236], [5.804, 9.42, 7.222], [5.394, 2.464, 10.338], [8.925, 6.935, 10.708], [8.168, 1.87, 6.772], [10.453, 1.568, 9.336], [9.794, 10.191, 6.649], [5.226, 9.244, 12.343], [5.041, 1.221, 13.282], [2.569, 6.286, 12.196], [0.265, 6.257, 5.528], [1.03, 7.616, 7.601], [5.348, 8.243, 6.154], [2.071, 10.156, 7.071], [5.714, 8.797, 8.726], [7.937, 3.423, 7.146], [10.054, 2.831, 10.264], [8.584, 0.428, 7.396], [2.631, 1.112, 10.376], [4.202, 3.515, 10.027], [2.472, 7.208, 10.859], [6.418, 3.913, 6.969], [10.377, 4.962, 6.435], [2.784, 7.264, 5.544], [4.046, 7.4, 10.398], [1.709, 8.573, 11.336], [9.312, 5.396, 10.456], [0.65, 2.528, 13.701], [0.256, 6.779, 8.766], [10.06, 2.074, 14.788], [9.85, 7.448, 11.925], [2.973, 2.084, 6.848], [9.515, 7.632, 9.352], [0.846, 8.879, 5.202], [7.765, 3.672, 11.353], [8.918, 4.305, 6.191], [4.182, 10.349, 12.871], [3.76, 0.653, 23.57], [10.379, 7.651, 22.106], [6.246, 2.402, 21.806], [8.954, 5.658, 19.33], [6.243, 5.901, 21.813], [7.544, 6.543, 13.922], [7.956, 9.979, 16.434], [10.249, 0.637, 20.079], [4.613, 5.906, 17.914], [0.365, 1.046, 15.877], [0.994, 9.4, 21.814], [0.817, 8.337, 13.823], [0.992, 5.902, 21.819], [6.211, 7.381, 17.859], [7.956, 0.762, 18.928], [2.466, 2.402, 23.198], [6.547, 0.607, 17.388], [9.008, 4.15, 23.575], [8.969, 2.407, 21.61], [2.075, 5.941, 18.164], [5.4, 7.585, 15.855], [3.722, 2.408, 21.614], [10.332, 9.533, 17.942], [10.379, 4.151, 22.103], [4.002, 2.317, 19.481], [6.794, 2.13, 16.16], [0.952, 7.679, 18.178], [9.328, 2.366, 19.425], [6.244, 9.4, 21.811], [4.877, 4.181, 16.093], [10.136, 4.195, 20.062], [3.72, 9.399, 21.617], [3.757, 4.151, 23.572], [8.966, 5.9, 21.618], [2.465, 5.9, 23.203], [3.69, 9.463, 19.292], [4.895, 7.669, 19.84], [9.011, 9.573, 19.474], [2.465, 9.4, 23.201], [4.061, 9.048, 15.944], [9.008, 0.654, 23.565], [9.006, 7.651, 23.576], [7.714, 9.4, 23.199], [7.734, 8.342, 18.614], [10.382, 0.652, 22.098], [6.567, 4.15, 23.624], [3.717, 5.9, 21.616], [7.716, 2.402, 23.195], [3.756, 7.65, 23.571], [5.132, 0.652, 22.1], [6.569, 0.653, 23.624], [1.317, 4.15, 23.63], [1.819, 1.976, 17.221], [7.714, 5.9, 23.201], [8.021, 3.738, 18.671], [6.198, 4.282, 18.05], [1.319, 0.652, 23.624], [1.316, 7.653, 23.634], [6.566, 7.652, 23.627], [2.336, 7.906, 19.733], [5.226, 9.312, 17.892], [4.98, 0.356, 16.003], [5.128, 4.151, 22.099], [8.968, 9.397, 21.616], [2.984, 3.414, 18.037], [10.097, 7.541, 19.784], [0.994, 2.403, 21.811], [5.129, 7.649, 22.1], [4.839, 0.524, 20.041], [3.537, 6.175, 19.598], [4.764, 4.251, 19.921], [0.166, 2.511, 18.04], [6.992, 5.635, 16.676], [1.435, 4.016, 15.967], [2.049, 3.231, 14.392], [3.442, 9.683, 14.156], [2.995, 2.127, 15.421], [5.1, 2.246, 15.114], [6.305, 5.4, 14.773], [2.675, 8.858, 17.428], [6.949, 5.906, 19.16], [10.227, 4.761, 16.086], [6.447, 2.427, 12.017], [0.315, 7.969, 16.172], [3.255, 4.24, 13.676], [9.083, 0.862, 14.249], [9.772, 9.774, 15.983], [7.385, 7.301, 10.994], [3.106, 5.12, 16.599], [5.014, 6.205, 13.265], [2.48, 6.736, 15.406], [6.602, 7.842, 12.721], [5.566, 2.306, 18.307], [2.74, 0.836, 18.618], [6.189, 3.548, 13.788]]}, "run_times": ["melt and quench of 2 cells with the learned potential PET-MAD, 64 runs (167 atoms): 2,811 to 7,148 s each on 4 vCPUs (AMD EPYC, Intel Xeon).", "r²SCAN relaxation, 128 runs (167 atoms): 130 to 963 s each on 16 vCPUs (AMD EPYC, Intel Xeon).", "HSE06 single point, 4 runs (167 atoms): 444 to 1,041 s each on 16 vCPUs (AMD EPYC, Intel Xeon)."]}